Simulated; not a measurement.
{"formula": "IrZnGa2", "space_group": "Cmcm", "property": "optical response and colour of a metal", "method": {"name": "r²SCAN", "program": "dft", "known_error": "In our tests on 21 metals, its reflectance near 633 nm missed the measured one by 4 percentage points in the median, but by 19 to 28 in copper, TiN and AuAl₂, and in an earlier test by 38 in VN."}, "notes": ["The spectrum is that of independent particles, without local fields or spin–orbit coupling. The free electrons' damping isn't calculated, but taken as 0.1 eV. The transitions between bands are smeared by 0.1 eV, and their lifetimes, which would smooth peaks and dips, are left out.", "A reflectance is a flat surface's at normal incidence, and the colour is that of its mirror reflection in daylight. They and ε are means over polarisations. The film is free-standing and has that mean ε, and the sunlight is AM1.5G. The sphere is far smaller than the wavelength, and a value for a range is a mean over photon energy. The dip is the lowest clear local minimum from 390 to 750 nm, and its place is only rough.", "The lowest plasmon is taken as the first energy at which ε₁ rises through zero with an ε₂ under 2, or under 5 if that zero is sharp. The strongest peak of energy loss can lie far higher. Over 8 eV ε₁ often grazes zero, so the plasmon can be many eV wide, and another zero could have counted. Its energy hasn't been tested against measurement."], "caution": "The crystal's structure or ground state is in some doubt; see the notes after the results.", "values": {"unscreened_plasma_energy_of_free_electrons_eV": 4.84, "least_unscreened_plasma_energy_over_polarisations_eV": 3.09, "polarisation_of_plasmon_and_onset": "along c", "lowest_plasmon_eV": 16.62, "interband_onset_eV": null, "reflectance_percent": {"450 nm": 42, "550 nm": 47, "633 nm": 54, "650 nm": 55}, "permittivity_at_633_nm": {"ε1": 4.4, "ε2": 17}, "dip_in_reflectance": {"wavelength_nm": 450, "reflectance_percent": 42}, "interband_ε2": {"0.5 eV": 19, "0.75 eV": 25, "1 eV": 21, "1.25 eV": 20, "1.5 eV": 21, "2 eV": 16, "3 eV": 15, "5 eV": 15}, "colour_CIELAB": {"L*": 75, "a*": 4, "b*": 6, "C*": 7}, "sunlight_absorbed_by_an_opaque_piece_percent": 47, "daylight_through_a_10_nm_film_percent": 28, "width_of_hyperbolic_range_eV": 0.0, "absorption_of_a_small_sphere_in_water_um2_per_um3": {"400 to 700 nm": 13, "700 to 1350 nm": 4.2}, "mean_interband_ε2_from_800_to_2500_nm": 21}, "structure": {"cell": {"a": 3.097, "b": 9.484, "c": 8.234}, "sites": [["Ir", "4c", 0, 0.2384, 0.25], ["Zn", "4c", 0, 0.9625, 0.25], ["Ga", "8f", 0, 0.3657, 0.5325]], "relaxed_in": "r²SCAN", "starting_structure": "a calculated one from the Alexandria database"}, "ground_state": {"method": "r²SCAN", "program": "dft", "energy_above_hull_meV_per_atom": 96, "magnetic_order": "none"}, "notes_on_the_results": {"notes": ["The free electrons' plasma energy is 4.84 eV (3.1 along a, 4.1 along b and 6.6 along c). The plasmon is given for light polarised along c, where the crystal conducts best. That polarisation's ε₁ first rises through zero at 2.40 eV, but with an ε₂ of 9.1 that is too damped to count as a plasmon. The lowest zero that is sharp, or has little loss, is the plasmon at 16.62 eV.", "Up to 8 eV, the mean ε₂ of the transitions between bands has local peaks of 25 at 0.8 eV and 18 at 3.9 eV. For light polarised along c, the ε₂ of the transitions between bands is already over 1 at 0.3 eV, the lowest energy that is looked at, so no onset is given. A clear window, in which it stays under 1 just above the plasmon, is looked for only where the plasmon lies under 5 eV.", "At 633 nm, by axis, ε is 18 + 18i along a, 3.2 + 20i along b and −8.1 + 11i along c. Depending on the polarisation, it reflects 48% along a, 51% along b and 63% along c, a contrast of 15 points.", "The absorption of a small sphere of it in water has no strong, clear peak between 0.5 and 5 eV, but rises to 37 μm² per μm³ by 5 eV. The sphere's plasmon needs ε₁ near −3.5 and a small ε₂.", "From 0.63 eV to 2.39 eV, ε₁ is negative for one polarisation and positive for another, and that is the widest of several such stretches. But to count as hyperbolic it has to be larger in size than ε₂ in both, and no such range is 0.05 eV wide. Within that stretch it comes nearest at 1.08 eV, where ε is 13 + 12i along a, 11 + 19i along b and −28 + 33i along c.", "The remaining notes are on the crystal's structure and ground state.", "The crystal lies 96 meV per atom above another structure of this formula, one from our own calculations in space group P4_2/mnm."]}, "run_times": {"this_property": ["r²SCAN single point with independent-particle optics (8 atoms, 576 k-points, 288-point k-mesh for the optics, 104 bands, k·p interpolation between the k-points): 1.7 min on 4 vCPUs (AMD EPYC)."]}}